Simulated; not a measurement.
{"formula": "VCr", "space_group": "Imma", "property": "altermagnetism and spin splitting", "method": {"name": "r²SCAN", "program": "dft", "known_error": "Its classing of a given order agreed with a second analysis for all 137 antiferromagnets in our tests, so it is as sure as the calculated order and structure."}, "notes": ["In the calculated order, spins are opposed in all of the Cr–Cr pairs at 2.51 Å and in all of the Cr–V pairs at 2.52 Å. The real crystal's pattern can be another.", "The remaining notes are on the crystal's structure and ground state.", "r²SCAN puts the magnetic metals Cr, Fe and Co too low in energy beside many of their compounds, so one that has been made can seem unstable, most of all where that element is among its competing phases.", "r²SCAN can give a metal moments that are too large, or that the real one lacks, and can choose the wrong order."], "values": {"is_altermagnet": false, "largest_spin_moment_within_a_sphere_μB": 1.42}, "structure": {"cell": {"a": 2.938, "b": 4.082, "c": 8.397}, "sites": [["V", "4e", 0, 0.25, 0.1196], ["Cr", "4e", 0, 0.25, 0.629]], "relaxed_in": "r²SCAN", "starting_structure": "a calculated one from the Open Quantum Materials Database"}, "ground_state": {"method": "r²SCAN", "program": "dft", "energy_above_hull_meV_per_atom": 36, "magnetic_order": "antiferromagnetic"}, "notes_on_the_results": {"notes": ["It isn't an altermagnet, since a translation takes one spin's atoms to the other's, which makes the two spins' bands the same at every k-point. None of the orders that were searched is one.", "The remaining notes are on the crystal's structure and ground state.", "Another structure of this formula, one built by analogy with a form of VMn, in space group Pm-3m, lies 6 meV per atom below the crystal."]}}